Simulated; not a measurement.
{"subject": "Diffusion of one Ru adatom on two layers of pseudomorphic W on Ru(0001)", "series": ["Adatoms on two layers of pseudomorphic W on Ru(0001), in which the adatom changes", "Ru adatoms on Ru(0001), with a pseudomorphic cap beneath them, in which the cap changes"], "substrate": "The cell has Ru₄₈W₃₂ and one adatom, in 10.79 × 10.79 Å at 60°, and is 24.0 Å high. It was cut from the hcp crystal (a = 2.697 Å in r²SCAN+rVV10, and r²SCAN+rVV10's c/a of 1.577), with close-packed rows along x, and its lowest 32 atoms are held. The added element's arrangement is a chosen model, begun on the sites that continue the metal's own stacking, and wasn't compared with others, such as mixed, clustered or misfitted ones. The clean slab was relaxed in each semilocal method, also from one random shake, after which it distorted by up to 0.44 Å in r²SCAN+rVV10 (which lowers the cell by 0.43 eV). Each method keeps its own lowest structure, and the others' began from r²SCAN+rVV10's. The lowest site's slab was also relaxed without its adatom. That found nothing lower in r²SCAN+rVV10, PBEsol and RPBE, though in PBEsol the whole top layer has moved with the adatom on it, which may depend on the cell's size. No other reconstruction was tried, whatever the real face does.", "method": {"r²SCAN+rVV10": "Plane-wave PAW in the DFT code, with a cutoff of 450 eV (the middle of a smooth one), 3 × 3 k-points centred on Γ, Gaussian smearing of 0.15 eV extrapolated to zero, and a dipole correction. Sites and saddles were run without spin, unless a test of each found a lower magnetic state. Each site and saddle is converged to 0.03 eV/Å on DFT's own forces, and each saddle's DFT curvature along its path is negative or nearly zero, unless a doubt says otherwise. Forces had an SCF tolerance of 1e-6 eV an atom, which is looser than the default. Each energy had the default, and the program's search for lower electronic states.", "PBEsol": "Converged in the same way at its own lattice constant (-0.2%), with a cutoff of 420 eV. r²SCAN+rVV10's points didn't give its barriers, so it had a search of its own, from those paths.", "RPBE": "Converged in the same way at its own lattice constant (+1.4%), with a cutoff of 420 eV. r²SCAN+rVV10's points didn't give its barriers, so it had a search of its own, from those paths.", "search": "The learned potential PET-MAD-S v1.6.0 and then PET-OMAD-S v1.0.0, corrected to this case's 414 r²SCAN+rVV10 points, proposed the structures. From 10 unlike places it found 36 sites and traced 201 paths between sites, and 2 exchanges with one surface atom, of which DFT followed the lowest if it came within about 0.6 eV of the hops. Every energy here is DFT's, but which sites a saddle joins, and the stability of each point in other directions, rest on that corrected potential. An exchange that DFT didn't follow can still end far below the adatom's lowest site.", "left_out": "The energies have no zero-point or thermal part, and no spin–orbit coupling. The cell is neutral, and the surface has no defects but those named."}, "known_errors": ["No measurement on a strained, capped, alloyed or partly covered metal was compared. Against 87 measured barriers on flat faces, mostly of metals, r²SCAN+rVV10's median error is 26% (0.08 eV), more often too high than too low, which misses our mark of 20%. Between cases that share an adatom or a substrate and differ by over 0.1 eV, it has the right order in 169 of 186 pairs, with a mean error of 47% of the mean difference. The measurements have errors too, and those of different laboratories sometimes differ severalfold. On the 67 that all three have, the median errors are 25% in r²SCAN+rVV10, 26% in PBEsol and 19% in RPBE.", "Against 26 measured adsorption energies of metal atoms, nearly all on metals, r²SCAN+rVV10's median error is 26% (0.53 eV; always guessing the measured median gives 15%), and it binds too strongly in 21. That misses our mark of 10%.", "A harder search from other starts, begun on another potential, was made for 24 random cases of this sort. It changed none of 31 barriers by over 0.03 eV, and 2 more had a value in only one of the searches. Rearranged structures are only met by chance, and it met one over 0.1 eV below the usual search's lowest in 1 of those cases. In one its lowest site was 1.6 eV (20%) higher.", "In 15 random cases on flat metals, two more layers with a finer k-mesh and more vacuum changed barriers by a mean of 0.01 eV (2% of their mean size) and at most 0.03 eV, and adsorption energies by a mean of 0.04 eV (1% or less of their mean size) and at most 0.14 eV. In 1 case the larger cell gave no barrier. In one more the two cells' lowest sites were unlike structures, 2.8 eV apart.", "In 11 random cases on flat metals, a wider cell changed barriers by a mean of 0.01 eV (3% of their mean size) and at most 0.07 eV, and adsorption energies by a mean of 0.04 eV (1% of their mean size) and at most 0.11 eV. In one more the two cells' lowest sites were unlike structures, 1.1 eV apart."], "meanings": "An adsorption energy is from the clean slab and the free atom, and is negative where the atom binds. A barrier for hopping is the highest saddle on the lowest route that was found from the adatom's lowest site to a copy of it, less that site's energy. A structure counts as rearranged, and not as a site, if an atom of the slab has left its place, or if the adatom lies over 2 Å below where it would touch the slab from above (by covalent radii).", "doubts": ["Some of these results are doubtful; see the notes after them."], "energies_eV": {"adsorption energy": {"r²SCAN+rVV10": -6.288, "PBEsol": -7.226, "RPBE": -5.858}}, "not_found": ["r²SCAN+rVV10 has no barrier for hopping in the easiest direction, as it didn't converge on the starting site.", "PBEsol has no barrier for hopping in the easiest direction, as it didn't converge on the starting site.", "RPBE has no barrier for hopping in the easiest direction, as it didn't converge on the starting site."], "agreement_between_methods": ["The adsorption energy spans 1.368 eV among these 3 methods, or 21% of their mean size.", "They agree on the sign of each energy that more than one of them gives."], "sites_and_saddles_in_r²SCAN+rVV10": {"lowest site": {"place": "0.2 Å from an hcp hollow (above an atom of the second layer)", "nearest_neighbours_A": "1 W at 2.39, 1 W at 2.41, 1 W at 2.52", "height_over_the_clean_slab's_outermost_atom_A": 1.83, "most_displaced_atom_of_the_slab": "W, by 0.64 Å", "adatom's_Bader_charge_e": -0.53, "adatom's_Hirshfeld_moment_muB": 0.0, "change_in_the_work_function_eV": -0.62, "atoms_around_the_adatom_A": "Ru 0.00 0.00 0.00; W 0.22 -1.52 -1.83; W -1.01 1.25 -1.79; W 1.57 0.98 -1.71; W -2.30 -1.12 -1.81; W 2.99 -1.18 -1.80; W 0.40 3.56 -1.89; W -0.07 0.18 -4.16"}, "other site 1": {"energy_over_the_lowest_site_eV": 0.0, "nearest_neighbours_A": "1 W at 2.39, 1 W at 2.40, 1 W at 2.53", "height_over_the_clean_slab's_outermost_atom_A": 1.83, "most_displaced_atom_of_the_slab": "W, by 0.99 Å, with its neighbours 1 W at 2.55, 1 W at 2.62, 1 W at 2.66, 1 W at 2.72, 1 W at 2.74, 1 W at 2.75, 1 W at 2.84, 1 W at 2.86 Å", "adatom's_Bader_charge_e": -0.53, "adatom's_Hirshfeld_moment_muB": 0.0, "change_in_the_work_function_eV": -0.62, "atoms_around_the_adatom_A": "Ru 0.00 0.00 0.00; W -0.24 -1.52 -1.83; W 0.99 1.26 -1.79; W -1.59 0.97 -1.71; W 2.28 -1.12 -1.81; W -3.01 -1.18 -1.80; W -0.42 3.57 -1.89; W 0.05 0.18 -4.15"}, "other site 2": {"energy_over_the_lowest_site_eV": 0.0, "nearest_neighbours_A": "1 W at 2.39, 1 W at 2.40, 1 W at 2.53", "height_over_the_clean_slab's_outermost_atom_A": 1.83, "most_displaced_atom_of_the_slab": "W, by 0.96 Å, with its neighbours 1 W at 2.54, 1 W at 2.65, 1 W at 2.66, 1 W at 2.68, 1 W at 2.74, 1 W at 2.78, 1 W at 2.82, 1 W at 2.88 Å", "adatom's_Bader_charge_e": -0.53, "adatom's_Hirshfeld_moment_muB": 0.0, "change_in_the_work_function_eV": -0.62, "atoms_around_the_adatom_A": "Ru 0.00 0.00 0.00; W -0.25 -1.52 -1.83; W 0.98 1.26 -1.80; W -1.60 0.97 -1.70; W 2.27 -1.12 -1.81; W -3.01 -1.18 -1.80; W -0.43 3.57 -1.89; W 0.05 0.17 -4.15"}, "other site 3": {"energy_over_the_lowest_site_eV": 0.003, "nearest_neighbours_A": "2 W at 2.39, 1 W at 2.55", "height_over_the_clean_slab's_outermost_atom_A": 1.83, "most_displaced_atom_of_the_slab": "W, by 0.80 Å", "adatom's_Bader_charge_e": -0.54, "adatom's_Hirshfeld_moment_muB": 0.0, "change_in_the_work_function_eV": -0.63, "atoms_around_the_adatom_A": "Ru 0.00 0.00 0.00; W -1.16 1.03 -1.82; W 0.64 -1.42 -1.82; W 1.65 0.95 -1.70; W -2.07 -1.36 -1.82; W 0.51 3.25 -1.81; W 3.34 -1.36 -1.91; W 0.10 -0.06 -4.15"}}, "in_the_other_searches": {"PBEsol": {"lowest site": {"nearest_neighbours_A": "1 W at 2.39, 1 W at 2.43, 1 W at 2.45", "size_of_the_adatom's_moment_muB": 0.0}}, "RPBE": {"lowest site": {"nearest_neighbours_A": "1 W at 2.43, 1 W at 2.46, 1 W at 2.50", "size_of_the_adatom's_moment_muB": 0.0}}}, "clean_surface": {"work_function_eV": {"r²SCAN+rVV10": 5.56, "PBEsol": 5.44, "RPBE": 5.19}, "top_layer's_d_band_centre_from_the_Fermi_level_eV": {"r²SCAN+rVV10": {"W": 0.14}}}, "free_atom": {"moment_muB": {"r²SCAN+rVV10": 4.0, "PBEsol": 4.0, "RPBE": 4.0}}, "notes_on_the_results": {"doubts": ["The search in PBEsol stopped at its limit of paths or time, with rival routes untraced, so a barrier may be too high.", "At the lowest site an atom far from the adatom has moved by 0.6 Å, so its energy probably depends on the cell's size.", "At the other site 1 an atom far from the adatom has moved by 1.0 Å, so its energy probably depends on the cell's size.", "At the other site 2 an atom far from the adatom has moved by 1.0 Å, so its energy probably depends on the cell's size.", "At the other site 3 an atom far from the adatom has moved by 0.8 Å, so its energy probably depends on the cell's size."]}, "run_times": ["r²SCAN+rVV10 relaxation of a bulk metal in the DFT code (2 atoms): 12 s on 8 vCPUs (AMD EPYC).", "r²SCAN+rVV10 relaxation of a clean slab (80 atoms): 661 s on 16 vCPUs (AMD EPYC).", "search for sites and paths on the learned potential PET-MAD-S v1.6.0 (81 atoms): 5,635 s on 8 vCPUs (AMD EPYC).", "r²SCAN+rVV10 single points that steer the search in the DFT code, 44 runs (81 atoms): 49 to 789 s each on 16 vCPUs (AMD EPYC, AMD EPYC 9755, Intel Xeon, Intel Xeon 6975P-C).", "search for sites and paths on the learned potential PET-OMAD-S v1.0.0, corrected to the DFT points so far, 43 runs (81 atoms): 854 to 8,643 s each on 16 vCPUs (AMD EPYC, Intel Xeon).", "r²SCAN+rVV10 points that settle a minimum, and its search for lower states, in the DFT code, 16 runs (81 atoms): 764 to 3,696 s each on 16 vCPUs (AMD EPYC, AMD EPYC 9755, Intel Xeon, Intel Xeon 6975P-C).", "r²SCAN+rVV10 points that settle a saddle, and its search for lower states, in the DFT code, 32 runs (81 atoms): 240 to 3,659 s each on 16 vCPUs (AMD EPYC, AMD EPYC 9755, AMD EPYC 9R45, Intel Xeon, Intel Xeon 6975P-C).", "r²SCAN+rVV10 single point of a clean slab, with the search for lower states, in the DFT code (80 atoms): 1,057 s on 16 vCPUs (AMD EPYC).", "r²SCAN+rVV10 states of a free atom in the DFT code (1 atoms): 40 s on 8 vCPUs (AMD EPYC).", "PBEsol relaxation of a bulk metal in the DFT code (2 atoms): 8 s on 8 vCPUs (AMD EPYC).", "PBEsol relaxation of a clean slab, 2 runs (80 atoms): 48 to 378 s each on 16 vCPUs (AMD EPYC).", "PBEsol single point of a clean slab, with the search for lower states, in the DFT code (80 atoms): 827 s on 16 vCPUs (Intel Xeon).", "PBEsol states of a free atom in the DFT code (1 atoms): 14 s on 8 vCPUs (AMD EPYC).", "PBEsol points that settle a minimum, and its search for lower states, in the DFT code, 5 runs (81 atoms): 641 to 892 s each on 16 vCPUs (AMD EPYC 9755, Intel Xeon, Intel Xeon 6975P-C).", "PBEsol single points that steer the search in the DFT code, 21 runs (81 atoms): 114 to 284 s each on 16 vCPUs (AMD EPYC, AMD EPYC 9755, Intel Xeon, Intel Xeon 6975P-C).", "PBEsol points that settle a saddle, and its search for lower states, in the DFT code, 12 runs (81 atoms): 195 to 960 s each on 16 vCPUs (AMD EPYC 9755, Intel Xeon 6975P-C).", "PBEsol single points that steer the search in the DFT code, 7 runs (81 atoms): 10 to 16 s each on one H100.", "PBEsol points that settle a minimum, and its search for lower states, in the DFT code, 7 runs (81 atoms): 36 to 87 s each on one H100.", "PBEsol points that settle a saddle, and its search for lower states, in the DFT code, 12 runs (81 atoms): 39 to 100 s each on one H100.", "RPBE relaxation of a bulk metal in the DFT code (2 atoms): 8 s on 8 vCPUs (AMD EPYC).", "RPBE relaxation of a clean slab, 2 runs (80 atoms): 49 to 370 s each on 16 vCPUs (AMD EPYC).", "RPBE single point of a clean slab, with the search for lower states, in the DFT code (80 atoms): 451 s on 16 vCPUs (Intel Xeon 6975P-C).", "RPBE states of a free atom in the DFT code (1 atoms): 16 s on 8 vCPUs (AMD EPYC).", "RPBE points that settle a minimum, and its search for lower states, in the DFT code, 7 runs (81 atoms): 478 to 1,570 s each on 16 vCPUs (AMD EPYC, AMD EPYC 9755, Intel Xeon, Intel Xeon 6975P-C).", "RPBE single points that steer the search in the DFT code, 19 runs (81 atoms): 59 to 416 s each on 16 vCPUs (AMD EPYC, AMD EPYC 9755, Intel Xeon, Intel Xeon 6975P-C, Intel Xeon Platinum 8488C).", "search for sites and paths on the learned potential PET-OMAD-S v1.0.0, corrected to the DFT points so far (81 atoms): 1,782 s on 8 vCPUs (AMD EPYC).", "RPBE points that settle a saddle, and its search for lower states, in the DFT code, 18 runs (81 atoms): 162 to 1,768 s each on 16 vCPUs (AMD EPYC, AMD EPYC 9755, Intel Xeon, Intel Xeon 6975P-C).", "RPBE single points that steer the search in the DFT code, 5 runs (81 atoms): 9 to 21 s each on one H100.", "RPBE points that settle a minimum, and its search for lower states, in the DFT code, 4 runs (81 atoms): 43 to 63 s each on one H100.", "RPBE points that settle a saddle, and its search for lower states, in the DFT code, 7 runs (81 atoms): 63 to 155 s each on one H100.", "r²SCAN+rVV10 relaxation of a clean slab (80 atoms): 17 s on one H100.", "r²SCAN+rVV10 single point of a clean slab, with the search for lower states, in the DFT code (80 atoms): 39 s on one H100.", "PBEsol relaxation of a clean slab (80 atoms): 23 s on one H100.", "PBEsol single point of a clean slab, with the search for lower states, in the DFT code (80 atoms): 23 s on one H100.", "RPBE relaxation of a clean slab (80 atoms): 16 s on one H100.", "RPBE single point of a clean slab, with the search for lower states, in the DFT code (80 atoms): 22 s on one H100."]}